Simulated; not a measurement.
{"formula": "CaCuZnSi2", "space_group": "I-4m2", "property": "plasma frequency and Fermi velocity", "method": {"name": "r²SCAN", "program": "The DFT code and BoltzTraP2 26.3.1", "known_error": "In our tests on 28 metals, its plasma frequencies missed the measured ones by 13% in the median and were mostly too high, most of all in the magnets Fe and FeSn, at 1.7 and 2.6 times the measured."}, "notes": ["BoltzTraP2 interpolated the bands from 264 irreducible k-points. The sums over the Fermi surface are at 300 K, without spin–orbit coupling. The plasma frequency is Drude's, unscreened. All electrons are taken to have one mean free path λ, which isn't calculated. Correlations that make electrons heavier are left out."], "structure": {"cell": {"a": 4.061, "c": 10.181}, "sites": [["Ca", "2a", 0, 0, 0], ["Cu", "2c", 0, 0.5, 0.25], ["Zn", "2d", 0, 0.5, 0.75], ["Si", "4e", 0, 0, 0.3847]], "relaxed_in": "r²SCAN", "starting_structure": "a calculated one from the Open Quantum Materials Database"}, "values": {"plasma_frequency_eV": 4.94, "rms_fermi_velocity_1e5_m_per_s": 8.82, "resistivity_times_mean_free_path_1e-16_ohm_m2": 18.3, "lowest_plasma_frequency_eV": 4.43, "highest_plasma_frequency_eV": 5.18, "resistivity_times_mean_free_path_along_best_axis_1e-16_ohm_m2": 17.3, "resistivity_times_mean_free_path_along_worst_axis_1e-16_ohm_m2": 20.7}, "ground_state": {"method": "r²SCAN", "program": "dft", "energy_above_hull_meV_per_atom": 0, "magnetic_order": "none"}, "notes_on_the_results": {"notes": ["The plasma frequency is 5.18 eV in the ab plane and 4.43 along c, with a root mean square of 4.94. On their own k-mesh, these sums have 0.20 states per eV and atom at the Fermi level.", "The resistivity times λ is 17.3 × 10⁻¹⁶ Ω m² in the ab plane and 20.7 along c, with a harmonic mean of 18.3."]}, "run_times": {"this_property": ["r²SCAN single point with band energies, 3 runs (5 atoms, 512 k-points): from 12 s (bands at 89 k-points) to 27 s (bands at 320 k-points) on 4 vCPUs (AMD EPYC), summing to 59 s.", "BoltzTraP2, band interpolation and Boltzmann transport, 2 runs (5 atoms, 3 bands): 8 s (89 irreducible k-points) and 9 s (264 irreducible k-points) on 4 vCPUs (AMD EPYC).", "Together these used 5.1 vCPU-minutes."]}}